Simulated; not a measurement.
{"formula": "Sr2GeSbAs", "space_group": "P2_1/m", "property": "Mössbauer parameters", "of": {"nucleus": "121Sb"}, "method": {"name": "r²SCAN+rVV10", "program": "dft", "known_error": "In our tests its isomer shifts missed 16 measured ones by 0.5 mm/s on average, and its quadrupole couplings missed 83 measured ones of various elements, three of them Sb's, by 10% in the median."}, "notes": ["The parameters are for atoms at rest. Velocities are for the γ ray of 37.13 keV. The coupling is eQVzz, for the ground level's tabulated quadrupole moment Q of −543 mb (Stone, IAEA, INDC(NDS)-0833, 2021).", "The isomer shift is against InSb, from the density at the nucleus by a straight line that is fitted to the measured shifts of 16 sites. In our tests that line put InSb itself at +0.47 mm/s, and not at zero. How well it ranks similar crystals hasn't been tested.", "Spin–orbit coupling is left out, which can move the gradients at and beside Sb. In our tests it moved some heavy elements' by next to nothing, and Bi's in Bi₂Se₃ by over half."], "caution": "The crystal's structure or ground state is in some doubt; see the notes after the results.", "values": {"sites": {"Sb": {"isomer_shift_mm_per_s": -0.06, "quadrupole_coupling_mm_per_s": 11.47, "Vzz_1e21_V_per_m2": -26.2, "asymmetry": 0.78, "Vzz_axis": "at 87° to its shortest bond (to Ge)"}}}, "structure": {"cell": {"a": 7.408, "b": 4.411, "c": 10.077, "beta": 107.03}, "sites": [["Sr", "2e", 0.231, 0.25, 0.4026], ["Sr", "2e", 0.2329, 0.25, -0.0173], ["Ge", "2e", 0.5041, 0.25, 0.8049], ["Sb", "2e", 0.699, 0.25, 0.328], ["As", "2e", 0.8312, 0.25, 0.8106]], "relaxed_in": "r²SCAN+rVV10", "starting_structure": "a calculated one from the Alexandria database"}, "ground_state": {"method": "r²SCAN+rVV10", "program": "dft", "energy_above_hull_meV_per_atom": 103, "magnetic_order": "none"}, "notes_on_the_results": {"notes": ["By Löwdin's projections, Sb's valence shell holds 1.57 s and 3.62 p electrons, of which the p orbital along the axis of Vzz holds 1.44 electrons, and the two across it 1.09 each on average. These counts move charge from anions to cations, so they compare only between sites with like neighbours, and to about 0.03 electron. In our tests such counts followed large changes of a gradient, but not always those of about 10%. In a few test crystals an s electron was worth about −19 mm/s of shift, and a p electron +1.", "The remaining notes are on the crystal's structure and ground state.", "The crystal's relaxation moved far from the starting structure."]}, "run_times": {"this_property": ["r²SCAN+rVV10 single point with electric field gradients, 2 runs (10 atoms): 15 s (630 k-points) and 45 s (1,248 k-points) on 16 vCPUs (AMD EPYC).", "r²SCAN+rVV10 single point (10 atoms, 280 k-points): 18 s on 16 vCPUs (AMD EPYC).", "Together these used 21 vCPU-minutes."]}}